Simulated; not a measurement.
{"formula": "Ca4BiNTe", "space_group": "Cmcm", "property": "Seebeck coefficient against doping and temperature", "of": {"carriers": "electrons"}, "method": {"name": "Boltzmann equation at a constant relaxation time, on r²SCAN's bands with spin–orbit coupling and without rVV10", "program": "The DFT code and BoltzTraP2 26.3.1", "known_error": "In our tests on 18 doped crystals with gaps under 1 eV in r²SCAN, it missed 76 measured coefficients by 24 μV/K in the median, and nine in ten by under 100."}, "notes": ["BoltzTraP2 interpolated the bands from 125 k-points that symmetry leaves distinct, and misses further points near the edges by about 1 meV.", "Each mass is that of one parabolic band with as many electrons and the same conductivity or Seebeck coefficient. Those are of the electrons alone, and count the undoped crystal's own among them.", "The values without an axis are for grains of all orientations side by side.", "While one sign of carrier conducts, the coefficient depends on how the relaxation time changes with energy, and not on its length. The second set of values has scattering in proportion to the density of states, which in doped crystals missed measurements by more, nearly always falling short, and sometimes had the wrong sign.", "The highest power factor is sought among the dopings of 10¹⁷ to 10²¹ per cm³ that give the coefficient the carriers' own sign, and leave the Fermi level within 0.5 eV of the gap.", "Doping only moves the Fermi level in the static crystal's bands, which is crude at 10²¹ per cm³. Phonon drag and polarons are left out, and whether the crystal can be so doped or so heated isn't calculated.", "The remaining notes are on the crystal's structure and ground state.", "Without spin–orbit coupling, the gap in r²SCAN+rVV10 of a compound of Pb, Bi or Po can be far wider than the real one, as it is in PbTe and Bi₂Te₃.", "With spin–orbit coupling a gap in r²SCAN+rVV10 is usually too narrow, so it needn't be nearer the real one than the gap without."], "caution": "Some of these results are doubtful; see the notes after them.", "structure": {"cell": {"a": 6.768, "b": 15.988, "c": 6.774}, "sites": [["Ca", "4c", 0, 0.0943, 0.25], ["Ca", "4c", 0, 0.4029, 0.25], ["Ca", "8d", 0.25, 0.25, 0], ["Bi", "4c", 0, 0.8936, 0.25], ["N", "4c", 0, 0.2515, 0.25], ["Te", "4c", 0, 0.6067, 0.25]], "relaxed_in": "r²SCAN+rVV10", "starting_structure": "a calculated one from the Alexandria database"}, "values": {"net_doping_per_cm3": [1e+18, 1e+19, 1e+20, 1e+21], "seebeck_coefficient_microvolt_per_K": {"300 K": [-367, -181, -56, null], "600 K": [-458, -268, -107, null], "900 K": [-276, -319, -150, null]}, "seebeck_coefficient_with_scattering_by_density_of_states_microvolt_per_K": {"300 K": [-314, -135, -27, null], "600 K": [-399, -212, -60, null], "900 K": [-223, -257, -91, null]}, "seebeck_coefficient_by_axis_microvolt_per_K": {"a": {"300 K": [-367, -180, -55, null], "600 K": [-458, -266, -106, null], "900 K": [-346, -320, -149, null]}, "b": {"300 K": [-374, -188, -62, null], "600 K": [-460, -278, -114, null], "900 K": [-14, -318, -154, null]}, "c": {"300 K": [-366, -180, -55, null], "600 K": [-457, -266, -106, null], "900 K": [-310, -319, -150, null]}}, "conductivity_over_relaxation_time_1e18_per_ohm_m_s": {"300 K": [0.086, 0.84, 7.1, null], "600 K": [0.079, 0.77, 6.8, null], "900 K": [0.12, 0.72, 6.5, null]}, "conductivity_over_relaxation_time_by_axis_1e18_per_ohm_m_s": {"a": {"300 K": [0.11, 1.1, 9.3, null], "600 K": [0.1, 1.0, 9.0, null], "900 K": [0.15, 0.94, 8.5, null]}, "b": {"300 K": [0.026, 0.26, 2.5, null], "600 K": [0.026, 0.26, 2.5, null], "900 K": [0.06, 0.25, 2.4, null]}, "c": {"300 K": [0.12, 1.1, 9.4, null], "600 K": [0.11, 1.0, 9.1, null], "900 K": [0.16, 0.96, 8.6, null]}}, "undoped_seebeck_coefficient_microvolt_per_K": {"300 K": 58, "600 K": -5, "900 K": -16}, "undoped_seebeck_coefficient_with_scattering_by_density_of_states_microvolt_per_K": {"300 K": 334, "600 K": 79, "900 K": 0}, "undoped_seebeck_coefficient_by_axis_microvolt_per_K": {"a": {"300 K": -400, "600 K": -208, "900 K": -139}, "b": {"300 K": 757, "600 K": 390, "900 K": 270}, "c": {"300 K": -57, "600 K": -82, "900 K": -75}}, "undoped_conductivity_over_relaxation_time_1e18_per_ohm_m_s": {"300 K": 8.2e-06, "600 K": 0.0075, "900 K": 0.096}, "undoped_conductivity_over_relaxation_time_by_axis_1e18_per_ohm_m_s": {"a": {"300 K": 7.7e-06, "600 K": 0.0076, "900 K": 0.1}, "b": {"300 K": 6.7e-06, "600 K": 0.0057, "900 K": 0.069}, "c": {"300 K": 1e-05, "600 K": 0.0091, "900 K": 0.12}}, "undoped_carriers_of_each_sign_per_cm3": {"300 K": 44000000000000.0, "600 K": 4.7e+16, "900 K": 6.9e+17}, "fermi_level_above_the_conduction_band_bottom_eV": {"300 K": [-0.04, 0.03, 0.18, null], "600 K": [-0.15, -0.02, 0.17, null], "900 K": [-0.25, -0.09, 0.14, null]}, "conductivity_mass_in_electron_masses": {"300 K": [0.33, 0.34, 0.4, null], "600 K": [0.36, 0.36, 0.41, null], "900 K": [0.39, 0.4, 0.43, null]}, "seebeck_mass_in_electron_masses": {"300 K": [0.37, 0.38, 0.41, null], "600 K": [0.39, 0.39, 0.42, null], "900 K": [0.41, 0.41, 0.44, null]}, "highest_power_factor_over_relaxation_time_1e10_W_per_m_K2_s": {"300 K": 2.9, "600 K": 8.0, "900 K": 15}, "doping_at_that_power_factor_per_cm3": {"300 K": 2e+19, "600 K": 6e+19, "900 K": 1e+20}, "seebeck_coefficient_at_that_power_factor_microvolt_per_K": {"300 K": -136, "600 K": -133, "900 K": -129}, "gap_of_these_bands_eV": 0.6}, "ground_state": {"method": "r²SCAN+rVV10", "program": "dft", "energy_above_hull_meV_per_atom": 28, "magnetic_order": "none"}, "notes_on_the_results": {"notes": ["The undoped crystal's own electrons and holes change the coefficient by 10 μV/K or more up to 10¹⁸ per cm³ at 900 K, and the second set's often at heavier doping and lower temperature too. Those values hang on the gap, and on giving electrons and holes the same relaxation time. r²SCAN usually makes a gap too narrow. HSE06 gives these bands a gap of 0.87 eV.", "The bands have a gap of 0.60 eV, against a gap of 0.98 eV without spin–orbit coupling.", "Within 0.3 eV of their bottom, the conduction bands have minima at the zone-boundary point k = (0, 1, 0) (one valley). Here k is in the reciprocal axes of the conventional cell. Valleys with a barrier of under 15 meV between them count as one.", "The undoped values hang on the gap, and the coefficient above all on the assumption that electrons and holes have the same relaxation time. At 600 K the two sets disagree even in its sign, so the bands alone don't settle it. At 300 and 600 K they hold only for a perfect crystal, since a real one's defects can outnumber so few carriers. At 300 K the coefficient can be tens of μV/K off, since the sums count no state over 18 kT from the Fermi level.", "A null Seebeck coefficient at one doping is where the Fermi level would lie over 0.5 eV beyond the gap, which wasn't calculated."]}, "run_times": {"this_property": ["r²SCAN single point, 2 runs (14 atoms): 10 s (36 k-points) and 19 s (120 k-points) on 4 vCPUs (AMD EPYC).", "r²SCAN single point with band energies (14 atoms, 72 k-points, bands at 82 k-points): 17 s on 16 vCPUs (AMD EPYC).", "r²SCAN single point with band energies, 2 runs (14 atoms, 72 k-points): 21 s (bands at 7 k-points) and 26 s (bands at 16 k-points) on 4 vCPUs (AMD EPYC).", "r²SCAN+SOC single point with band energies, 3 runs (14 atoms, 75 k-points): from 18 s (bands at 27 k-points) to 52 s (bands at 68 k-points) on 16 vCPUs, summing to 1.7 min.", "BoltzTraP2, band interpolation and Boltzmann transport (14 atoms, 10 bands, 125 irreducible k-points): 3 s on 4 vCPUs (Intel Xeon).", "BoltzTraP2, band interpolation and search for valleys (14 atoms, 10 bands, 125 irreducible k-points): 2 s on 4 vCPUs (Intel Xeon).", "Together these used 37 vCPU-minutes."]}}